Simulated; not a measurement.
{"formula": "Cu2CdSnSe2S2", "space_group": "C2", "property": "a calculation that gave no result", "of": {"calculation": "a switching path"}, "method": {"name": "a switching path, for the crystal as relaxed in r²SCAN", "program": "The DFT code for the ground state"}, "notes": ["The remaining notes are on the crystal's structure and ground state.", "r²SCAN puts Cu's and Ag's filled d levels too high, so such a compound's gap is typically 0.6 to 1.1 eV too narrow, and can close."], "structure": {"cell": {"a": 12.514, "b": 5.706, "c": 5.722, "beta": 116.73}, "sites": [["Cu", "4c", 0.2497, 0, 0.7203], ["Cd", "2a", 0, 0.992, 0], ["Sn", "2b", 0, 0.5105, 0.5], ["Se", "4c", 0.143, 0.2598, 0.8858], ["S", "4c", 0.1374, 0.7453, 0.3945]], "relaxed_in": "r²SCAN", "starting_structure": "a calculated one from the Open Quantum Materials Database"}, "ground_state": {"method": "r²SCAN", "program": "dft", "energy_above_hull_meV_per_atom": 16, "magnetic_order": "none"}, "notes_on_the_results": {"notes": ["The polarisation would be the change from a reference, a non-polar structure halfway to the reversed crystal, and each one that DFT was given couldn't be relaxed, or changed too far as it relaxed. The search found only far references, which take a large shear, or a shift of over 1.2 Å for some atom or 0.56 Å as a root mean square. A real crystal may well not switch by so long a route. Of five far references that were found, DFT was given only the nearest two. In r²SCAN the crystal's own gap is only 0.12 eV, under our limit of 0.15 eV, below which a Berry phase may not be converged."]}, "run_times": {"this_calculation": ["The learned potential PET-OMat, screening of polarisation-switching paths (8 atoms, 5 paths): 25 s on 4 vCPUs (AMD EPYC).", "r²SCAN relaxation (8 atoms, 120 k-points, 18 steps): 42 s on 4 vCPUs (AMD EPYC).", "r²SCAN relaxation, 4 runs (8 atoms): from 9 s (120 k-points, 6 steps) to 22 s (540 k-points, 7 steps) on 16 vCPUs (AMD EPYC), summing to 63 s.", "r²SCAN single point (8 atoms, 240 k-points): 18 s on 4 vCPUs (AMD EPYC).", "Together these used 22 vCPU-minutes."]}}